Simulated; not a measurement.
{"formula": "Sr4Pt3Zn", "space_group": "Pmm2", "property": "plasma frequency and Fermi velocity", "method": {"name": "r²SCAN", "program": "The DFT code and BoltzTraP2 26.3.1", "known_error": "In our tests on 28 metals, its plasma frequencies missed the measured ones by 13% in the median and were mostly too high, most of all in the magnets Fe and FeSn, at 1.7 and 2.6 times the measured."}, "notes": ["BoltzTraP2 interpolated the bands from 1089 irreducible k-points. The sums over the Fermi surface are at 300 K, without spin–orbit coupling. The plasma frequency is Drude's, unscreened. All electrons are taken to have one mean free path λ, which isn't calculated. Correlations that make electrons heavier are left out."], "values": {"plasma_frequency_eV": 3.27, "rms_fermi_velocity_1e5_m_per_s": 5.1, "resistivity_times_mean_free_path_1e-16_ohm_m2": 26.9, "lowest_plasma_frequency_eV": 1.93, "highest_plasma_frequency_eV": 4.25, "resistivity_times_mean_free_path_along_best_axis_1e-16_ohm_m2": 16.6, "resistivity_times_mean_free_path_along_worst_axis_1e-16_ohm_m2": 78.8}, "structure": {"cell": {"a": 4.329, "b": 4.477, "c": 11.356}, "sites": [["Sr", "1a", 0, 0, 0], ["Sr", "1b", 0, 0.5, 0.2993], ["Sr", "1c", 0.5, 0, 0.5097], ["Sr", "1d", 0.5, 0.5, 0.7739], ["Pt", "1a", 0, 0, 0.7209], ["Pt", "1b", 0, 0.5, 0.5706], ["Pt", "1c", 0.5, 0, 0.1998], ["Zn", "1d", 0.5, 0.5, 0.0943]], "relaxed_in": "r²SCAN", "starting_structure": "a calculated one from the Alexandria database"}, "ground_state": {"method": "r²SCAN", "program": "dft", "energy_above_hull_meV_per_atom": 33, "magnetic_order": "none"}, "notes_on_the_results": {"notes": ["The plasma frequency is 4.25 eV along b, 3.22 along a and 1.93 along c, with a root mean square of 3.27. On their own k-mesh, these sums have 0.43 states per eV and atom at the Fermi level.", "The resistivity times λ is 16.6 × 10⁻¹⁶ Ω m² along b, 25.8 along a and 78.8 along c, with a harmonic mean of 26.9."]}, "run_times": {"this_property": ["r²SCAN single point with band energies (8 atoms, 210 k-points, bands at 72 k-points): 26 s on 4 vCPUs (AMD EPYC).", "r²SCAN single point with band energies, 6 runs (8 atoms, 210 k-points): from 13 s (bands at 180 k-points) to 35 s (bands at 1,089 k-points) on 16 vCPUs (AMD EPYC), summing to 2.0 min.", "BoltzTraP2, band interpolation and Boltzmann transport, 4 runs (8 atoms, 3 bands): from 3 s (72 irreducible k-points) to 7 s (1,089 irreducible k-points) on 4 vCPUs (Intel Xeon), summing to 17 s.", "Together these used 35 vCPU-minutes."]}}